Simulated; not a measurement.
{"material": "amorphous SiO₂/largely crystalline HfO₂ with an oxide layer of 75% Mg and 25% Zr", "family": "dipole layers between amorphous silica and largely crystalline hafnia", "design": {"dopant": "Zr", "codopant": "Mg", "share": 75}, "added_cations_1e14_per_cm2": {"Mg": 5.44, "Zr": 1.81}, "method": "Learned potentials made this structure. NEP89 quenched the two films, and PET-MAD relaxed them, and then, with every mass set to 25 u, melted the middle of the stack at 5000 K, held it at 3200 K for 4.5 ps, cooled it to 1400 K in 9 ps and then to 100 K, and relaxed it. r²SCAN at 500 eV (PAW, Γ point, dipole correction) then relaxed it for up to 12 steps, towards 0.12 eV/Å. Atoms tagged 0 stayed where the potentials put them, and those tagged 2 moved as one body. The undoped stacks' and crystalline oxides' values were calculated beforehand in the DFT code, with the same PAW files. A threshold shift is the vacuum step of a blank, which is the same stack with a layer of HfO₂, less this stack's.", "check_against_measurements": "This method missed its check: for six elements, differences between mean shifts were 0.32 V off, where 0.25 was allowed and predicting no change gives 0.44. That supports a large change's direction, and not its size. The other quantities are unchecked. No measured shift was compared for Zr.", "limits": "There is no silicon channel, gate metal or fixed charge, and the layer was put at the interface by hand. The potentials have no explicit long-range electrostatics. PET-MAD's energies favour large dipoles more than r²SCAN's do, so it probably exaggerates differences between layers. The slab's free faces can set its gap. The melt's height is fixed by an assumed volume for each oxide, which the added thickness mostly repeats.", "note": "This is one small glass. Its step scatters from glass to glass by 0.6 to 1.2 V, depending on the layer, so only the mean of many is a prediction. A state's shares are as the DFT code divides it among the atoms, and another division would give other shares.", "zero_of_the_shifts": "The blank only adds HfO₂ to HfO₂, which should shift nothing, yet its vacuum step lies 0.26 ± 0.05 V from that of the stack with no layer, for an unknown cause. So the zero of these shifts is unsure by about that much, and those from the blank were mostly more negative than the measured ones. This layer's mean shift is negative from the blank and positive from the stack with no layer, so the calculation doesn't show which way it moves a threshold.", "threshold_shift_of_all_cells_V": {"mean": -0.155, "standard_error": 0.074, "cells": 128, "mean_from_the_stack_with_no_layer": 0.11}, "r2SCAN": {"vacuum_step_hafnia_less_silica_eV": -1.435, "slab_gap_eV": 3.885, "highest_filled_state_shares": {"Si": 0.04, "O": 0.94, "Hf": 0.0, "Mg": 0.01, "Zr": 0.0}, "lowest_empty_state_shares": {"Si": 0.0, "O": 0.36, "Hf": 0.27, "Mg": 0.01, "Zr": 0.35}, "threshold_shift_V": -0.36, "largest_force_left_eV_per_angstrom": 0.048, "dopants": {"Mg": {"effective_coordination_number": 4.0, "oxygen_bond_angstrom": 1.993, "share_of_its_oxygens_on_Si": 0.43, "share_of_its_oxygens_on_Hf": 0.65}, "Zr": {"effective_coordination_number": 4.62, "oxygen_bond_angstrom": 2.022, "share_of_its_oxygens_on_Si": 0.2, "share_of_its_oxygens_on_Hf": 0.7}}, "Si_O_Si_bridges": 42, "oxygens_on_one_Si": 12, "O_O_bonds": 0}, "structure_from_the_learned_potentials": {"cell_angstrom": [10.5, 10.5, 28.0], "elements": "Si O O Si O O Si O O O O O O O O O O O Si Si O Si O O O O Si Si O O Si O O Si Si O Si O Si Si O O O O Si Si O O O O O O O Si Si O O O Si Si Si O O Si O O O Si O O O Si O O O O Hf O O O O Hf O O O O Hf O O O O O O Hf O Hf O O Hf O O O O Hf Hf Hf Hf Hf O Hf Hf Hf Hf O Hf Hf Hf O Hf O O O O Hf O Hf O O O O O O O O O O Hf O O Hf O Hf O O Mg O O Mg Mg O O O Zr Mg O Mg Mg O Zr O O O", "tags": "001001101000110110010000100110111011001001111000011011011100100101110101111211211112112222121222212212221121211121221122111221112212122211222112111111111111111111", "positions_angstrom": [[9.808, 4.388, 5.896], [6.827, 3.411, 7.689], [0.821, 5.633, 13.168], [0.954, 9.727, 6.343], [6.502, 7.398, 5.347], [4.919, 7.364, 9.844], [2.913, 4.509, 9.164], [2.878, 5.903, 8.252], [8.64, 7.716, 9.641], [0.759, 0.532, 5.357], [5.803, 4.938, 5.899], [9.678, 7.114, 7.351], [6.706, 3.875, 10.209], [4.73, 9.993, 10.736], [9.866, 4.404, 7.51], [2.829, 8.308, 8.836], [1.811, 3.027, 13.244], [4.779, 7.23, 7.184], [6.358, 0.833, 6.331], [10.458, 0.341, 10.641], [8.28, 4.0, 5.501], [10.03, 7.358, 5.788], [0.396, 3.266, 5.403], [7.738, 0.859, 7.23], [9.242, 3.176, 9.879], [0.888, 8.255, 5.662], [6.811, 3.658, 6.093], [9.771, 6.958, 10.509], [1.204, 9.955, 9.998], [4.859, 0.7, 7.047], [10.29, 4.138, 9.046], [3.539, 3.31, 15.4], [7.824, 2.014, 11.932], [3.263, 0.778, 7.481], [5.813, 3.221, 8.993], [3.079, 4.942, 10.692], [3.914, 7.117, 8.527], [10.159, 9.804, 7.365], [7.593, 1.187, 13.328], [6.037, 6.415, 6.542], [4.265, 3.652, 8.508], [1.407, 1.074, 15.661], [5.561, 1.744, 9.684], [1.405, 3.822, 9.008], [4.62, 8.398, 11.094], [0.844, 1.93, 6.208], [7.196, 6.24, 7.701], [6.655, 10.052, 5.35], [10.175, 5.834, 5.221], [3.454, 1.698, 11.509], [8.424, 4.49, 12.112], [2.39, 1.992, 6.771], [0.848, 7.419, 10.524], [4.254, 0.987, 10.276], [7.415, 8.677, 5.744], [9.998, 5.498, 9.911], [6.115, 1.495, 13.992], [3.199, 0.907, 9.067], [9.21, 0.554, 7.877], [8.287, 7.394, 8.119], [1.961, 1.768, 12.222], [6.299, 2.237, 5.486], [8.869, 8.301, 5.1], [1.934, 8.571, 10.135], [10.222, 1.77, 7.408], [0.77, 1.704, 11.121], [9.866, 10.077, 11.846], [8.049, 3.362, 11.007], [7.6, 8.695, 7.387], [9.302, 0.511, 9.484], [2.43, 9.941, 7.011], [2.314, 0.098, 14.629], [8.363, 9.795, 16.745], [6.201, 5.755, 19.111], [9.841, 4.181, 14.855], [6.32, 8.951, 22.889], [4.989, 1.806, 15.706], [2.852, 5.338, 19.184], [2.821, 8.953, 22.891], [9.895, 10.254, 19.282], [4.383, 6.372, 16.77], [9.519, 7.968, 16.247], [7.706, 7.429, 17.259], [4.566, 6.548, 20.886], [3.895, 0.451, 14.667], [6.275, 3.405, 15.986], [4.564, 2.55, 22.463], [9.818, 6.512, 22.848], [1.068, 9.272, 21.077], [2.818, 3.699, 22.9], [6.465, 0.076, 19.265], [6.316, 1.257, 22.833], [5.756, 0.386, 16.872], [2.818, 10.388, 21.357], [1.06, 1.302, 20.878], [6.32, 10.388, 21.361], [4.564, 1.297, 20.877], [5.792, 8.604, 15.142], [9.819, 10.392, 21.363], [9.82, 8.955, 22.895], [9.915, 5.069, 19.268], [4.569, 9.27, 21.072], [8.068, 1.301, 20.881], [4.57, 7.804, 22.467], [0.895, 9.059, 18.82], [6.455, 9.003, 16.891], [1.066, 2.55, 22.468], [2.577, 7.362, 15.959], [6.313, 3.699, 22.89], [1.033, 5.682, 18.252], [9.848, 0.425, 15.862], [1.5, 4.371, 14.66], [8.071, 7.804, 22.468], [10.089, 7.378, 18.319], [6.316, 5.139, 21.366], [2.817, 5.139, 21.373], [8.356, 3.34, 16.046], [0.452, 9.456, 16.96], [1.069, 7.806, 22.472], [9.816, 1.26, 22.838], [9.914, 9.319, 14.714], [2.68, 10.121, 19.195], [0.717, 6.633, 16.063], [9.818, 5.142, 21.374], [8.071, 6.55, 20.885], [8.203, 6.126, 18.701], [2.304, 7.496, 18.018], [9.026, 1.886, 17.204], [8.069, 4.024, 21.08], [8.072, 9.273, 21.075], [1.82, 0.402, 13.129], [2.818, 6.511, 22.844], [4.904, 8.636, 18.222], [2.814, 1.257, 22.828], [1.067, 4.026, 21.085], [6.321, 6.508, 22.838], [4.389, 6.699, 18.791], [8.494, 7.101, 14.547], [4.564, 4.021, 21.075], [8.066, 2.553, 22.467], [9.816, 3.701, 22.9], [4.56, 0.279, 18.698], [3.866, 1.776, 17.588], [1.064, 6.553, 20.89], [8.281, 0.777, 18.823], [7.445, 10.08, 13.186], [8.336, 4.835, 17.229], [2.122, 6.173, 11.763], [5.481, 9.942, 13.658], [1.356, 4.197, 16.86], [5.421, 8.216, 12.458], [2.996, 5.819, 14.671], [4.865, 4.948, 15.412], [9.046, 8.945, 13.015], [8.683, 1.608, 14.533], [6.506, 7.335, 13.858], [2.252, 2.48, 16.91], [6.014, 5.527, 14.074], [9.323, 5.61, 13.413], [2.973, 8.164, 11.401], [9.259, 7.172, 12.019], [2.349, 9.01, 14.975]]}, "structure_after_r2SCAN": {"cell_angstrom": [10.5, 10.5, 28.0], "elements": "Si O O Si O O Si O O O O O O O O O O O Si Si O Si O O O O Si Si O O Si O O Si Si O Si O Si Si O O O O Si Si O O O O O O O Si Si O O O Si Si Si O O Si O O O Si O O O Si O O O O Hf O O O O Hf O O O O Hf O O O O O O Hf O Hf O O Hf O O O O Hf Hf Hf Hf Hf O Hf Hf Hf Hf O Hf Hf Hf O Hf O O O O Hf O Hf O O O O O O O O O O Hf O O Hf O Hf O O Mg O O Mg Mg O O O Zr Mg O Mg Mg O Zr O O O", "tags": "001001101000110110010000100110111011001001111000011011011100100101110101111211211112112222121222212212221121211121221122111221112212122211222112111111111111111111", "positions_angstrom": [[9.808, 4.388, 5.896], [6.827, 3.411, 7.689], [0.856, 5.554, 13.076], [0.954, 9.727, 6.343], [6.502, 7.398, 5.347], [4.926, 7.331, 9.826], [2.919, 4.505, 9.154], [2.878, 5.903, 8.252], [8.655, 7.683, 9.639], [0.759, 0.532, 5.357], [5.803, 4.938, 5.899], [9.678, 7.114, 7.351], [6.718, 3.792, 10.21], [4.773, 9.952, 10.714], [9.866, 4.404, 7.51], [2.836, 8.303, 8.818], [1.865, 2.903, 13.183], [4.779, 7.23, 7.184], [6.358, 0.833, 6.331], [10.482, 0.307, 10.604], [8.28, 4.0, 5.501], [10.03, 7.358, 5.788], [0.396, 3.266, 5.403], [7.738, 0.859, 7.23], [9.266, 3.097, 9.804], [0.888, 8.255, 5.662], [6.811, 3.658, 6.093], [9.79, 6.889, 10.472], [1.185, 9.906, 9.924], [4.859, 0.7, 7.047], [10.312, 4.088, 9.022], [3.737, 3.102, 15.231], [7.897, 1.82, 11.782], [3.263, 0.778, 7.481], [5.813, 3.196, 8.978], [3.105, 4.932, 10.676], [3.914, 7.117, 8.527], [10.159, 9.804, 7.365], [7.739, 0.958, 13.164], [6.037, 6.415, 6.542], [4.265, 3.652, 8.508], [1.61, 0.832, 15.507], [5.59, 1.688, 9.602], [1.428, 3.794, 8.983], [4.627, 8.362, 11.07], [0.844, 1.93, 6.208], [7.196, 6.24, 7.701], [6.655, 10.052, 5.35], [10.175, 5.834, 5.221], [3.535, 1.701, 11.453], [8.478, 4.295, 12.068], [2.39, 1.992, 6.771], [0.852, 7.382, 10.504], [4.305, 0.943, 10.237], [7.415, 8.677, 5.744], [10.014, 5.431, 9.898], [6.287, 1.302, 13.862], [3.208, 0.864, 9.067], [9.21, 0.554, 7.877], [8.287, 7.394, 8.119], [2.039, 1.68, 12.141], [6.299, 2.237, 5.486], [8.869, 8.301, 5.1], [1.927, 8.537, 10.111], [10.222, 1.77, 7.408], [0.829, 1.652, 11.058], [9.933, 10.064, 11.846], [8.078, 3.222, 10.938], [7.6, 8.695, 7.387], [9.295, 0.475, 9.481], [2.43, 9.941, 7.011], [2.503, -0.109, 14.45], [8.618, 9.581, 16.626], [6.441, 5.395, 18.874], [9.962, 3.983, 14.693], [6.572, 8.558, 22.643], [5.168, 1.632, 15.567], [3.107, 5.005, 18.948], [3.074, 8.56, 22.645], [10.133, 9.916, 19.057], [4.582, 6.068, 16.525], [9.732, 7.75, 16.106], [7.945, 7.23, 17.17], [4.819, 6.155, 20.64], [4.07, 0.267, 14.526], [6.453, 3.227, 15.782], [4.817, 2.157, 22.217], [10.07, 6.119, 22.602], [1.321, 8.88, 20.832], [3.071, 3.306, 22.654], [6.716, -0.338, 18.996], [6.568, 0.864, 22.588], [5.961, 0.184, 16.694], [3.071, 9.995, 21.111], [1.313, 0.909, 20.632], [6.573, 9.995, 21.115], [4.817, 0.904, 20.631], [5.974, 8.402, 15.071], [10.072, 9.999, 21.118], [10.072, 8.562, 22.649], [10.143, 4.739, 19.036], [4.822, 8.878, 20.826], [8.321, 0.908, 20.635], [4.822, 7.411, 22.221], [1.162, 8.766, 18.584], [6.69, 8.8, 16.808], [1.318, 2.157, 22.222], [2.801, 7.156, 15.748], [6.566, 3.306, 22.644], [1.27, 5.419, 18.092], [10.069, 0.206, 15.676], [1.578, 4.289, 14.54], [8.324, 7.411, 22.222], [10.36, 7.091, 18.131], [6.569, 4.746, 21.12], [3.07, 4.746, 21.127], [8.516, 3.078, 15.839], [0.714, 9.203, 16.75], [1.322, 7.413, 22.226], [10.069, 0.867, 22.592], [10.111, 9.099, 14.558], [2.941, 9.81, 18.963], [0.954, 6.399, 15.83], [10.071, 4.749, 21.128], [8.324, 6.157, 20.639], [8.426, 5.822, 18.485], [2.549, 7.206, 17.814], [9.23, 1.658, 17.004], [8.322, 3.631, 20.834], [8.325, 8.88, 20.829], [1.978, 0.263, 12.973], [3.071, 6.118, 22.598], [5.105, 8.317, 18.019], [3.067, 0.864, 22.582], [1.32, 3.633, 20.84], [6.574, 6.116, 22.592], [4.641, 6.368, 18.546], [8.629, 6.944, 14.498], [4.816, 3.628, 20.829], [8.319, 2.16, 22.221], [10.068, 3.308, 22.654], [4.78, 0.038, 18.5], [4.055, 1.554, 17.436], [1.317, 6.16, 20.644], [8.533, 0.432, 18.566], [7.542, 9.85, 13.049], [8.563, 4.598, 16.982], [2.206, 6.16, 11.789], [5.616, 9.765, 13.619], [1.534, 3.978, 16.663], [5.422, 8.102, 12.417], [3.182, 5.656, 14.394], [5.048, 4.739, 15.092], [9.177, 8.792, 12.916], [8.869, 1.358, 14.338], [6.662, 7.219, 13.704], [2.47, 2.284, 16.694], [6.29, 5.37, 13.843], [9.367, 5.447, 13.336], [2.977, 8.152, 11.37], [9.251, 7.044, 11.974], [2.556, 8.787, 14.724]]}, "run_times": ["melt and quench of 2 cells with the learned potential PET-MAD, 64 runs (162 atoms): 2,016 to 4,498 s each on 4 vCPUs (AMD EPYC, Intel Xeon).", "r²SCAN relaxation, 128 runs (162 atoms): 100 to 1,011 s each on 16 vCPUs (AMD EPYC, Intel Xeon).", "HSE06 single point, 4 runs (162 atoms): 415 to 846 s each on 16 vCPUs (AMD EPYC, Intel Xeon)."]}